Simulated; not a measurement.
{"formula": "Ba2MgP2", "space_group": "Ibam", "property": "orbital make-up of the electronic states", "method": {"name": "r²SCAN+rVV10, with Löwdin's projections of the states", "program": "our DFT code", "known_error": "In our tests on 61 crystals, our DFT code and VASP agreed within 0.05 eV on a centre and 1 point on a share nine times in ten, but another choice of orbitals often changes a share by 10 to 60% of itself, and typically moves a centre by 0.1 eV, or by 0.3 for an early metal's d and 0.7 for a metal's p."}, "notes": ["Our DFT code projects the states on free atoms' orbitals, made orthogonal by Löwdin's method, and our own script averages over energy, so counts and shares are approximate.", "A shell's centre is the mean energy of the middle 80% of its filled states, over all its element's atoms, and its marks are the means around their 10% and 90% points. Its count includes its share of the bonds, so a formally empty shell has one too.", "Energies are from the valence-band top, and states are counted down to −17 eV. A shell may have gaps between its marks, so its centre is a mean and needn't be a level. Weight in a distant band can pull a mark far out, and the centre too.", "The shares of the highest filled and the lowest empty state are means over any states that are degenerate with them. Those within 0.3 eV can differ, since a flatter band nearby can outweigh that state.", "The rest of the states lies in shells that aren't named, such as most elements' outer s, or in no orbital, as between the atoms. Most metals' empty p shells aren't projected on, so their neighbours' counts and shares take in part of that weight.", "The empty d shell of Ba is projected on for the shares, and not for the counts.", "The d shell of Ba is wide enough to take in part of the neighbours' states, so its weight in the filled states can be too high.", "These states are calculated without spin–orbit coupling, which would split Ba 5p."], "caution": "The crystal's structure or ground state is in some doubt; see the notes after the results.", "values": {"filled_shells": {"Ba 5p": {"electrons_per_atom": 6.0, "centre_eV": -13.29, "lower_mark_eV": -13.6, "upper_mark_eV": -12.8}, "P 3p": {"electrons_per_atom": 5.0, "centre_eV": -1.43, "lower_mark_eV": -2.9, "upper_mark_eV": -0.5}}, "shares_within_0.3_eV_of_the_valence_band_top_percent": {"P 3p": 88, "Ba 5d": 7, "the rest": 5}, "shares_within_0.3_eV_of_the_conduction_band_bottom_percent": {"Ba 5d": 91, "P 3p": 5, "the rest": 4}, "shares_of_the_highest_filled_state_percent": {"P 3p": 93, "Ba 5d": 2, "the rest": 5}, "shares_of_the_lowest_empty_state_percent": {"Ba 5d": 96, "P 3p": 1, "the rest": 3}}, "structure": {"cell": {"a": 7.023, "b": 13.079, "c": 6.462}, "sites": [["Ba", "8j", 0.1725, 0.3564, 0], ["Mg", "4a", 0, 0, 0.25], ["P", "8j", 0.2095, 0.1078, 0]], "relaxed_in": "r²SCAN+rVV10", "starting_structure": "a calculated one from the Alexandria database"}, "ground_state": {"method": "r²SCAN+rVV10", "program": "our DFT code", "energy_above_hull_meV_per_atom": 0, "magnetic_order": "none"}, "notes_on_the_results": {"notes": ["The highest energy at which Ba 5p holds most of the states is −12.99 eV, and the next band begins 3.30 eV above that.", "The remaining notes are on the crystal's structure and ground state.", "At its size, the gap in r²SCAN+rVV10 is typically 20 to 40% too narrow, by our tests, and can be under half the real one."]}, "run_times": {"this_property": ["Our DFT code, r²SCAN+rVV10 single point with density of states, 2 runs (10 atoms, 5×5×5 k-mesh, 10×10×10 k-mesh for the density of states): 27 to 32 s each on 16 vCPUs (AMD EPYC).", "Of these, the runs added for the analysis of the shells (methods run: r²SCAN+rVV10) used 8.5 vCPU-minutes.", "Of these, the runs added for the analysis of the band edges (methods run: r²SCAN+rVV10) used 7.2 vCPU-minutes.", "A calculation may also rest on runs that weren't added for it."]}}